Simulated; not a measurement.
{"formula": "Tl2ReBr6", "space_group": "Fm-3m", "property": "relaxed structure and formation energy", "method": {"name": "r²SCAN+rVV10", "program": "our DFT code"}, "notes": ["A learned potential took the relaxation's first steps, and DFT finished it. No distortion of lower symmetry was looked for, except any that an order of spins or orbitals brings, so the crystal may be unstable against one.", "The values with spin–orbit coupling rest on a further run, with no atom moved and the spins started along c. All the others leave it out. In our tests on six compounds, our DFT code and VASP differed by 0.01 eV per atom on average in the coupling's effect on the formation energy.", "The hull is built from a list of measured and predicted phases of these elements, in the same method. Most of those were relaxed by a learned potential and then loosely by DFT, which in a few left the potential's cell as it was.", "In our tests the cohesive energies of 22 transition metals missed by 0.4 eV per atom on average, and a compound carries its elements' errors in proportion.", "Without spin–orbit coupling, which lowers free atoms of Tl, Pb, Bi and Po, the cohesive energy is too high.", "The formation energy is relative to hcp Tl, hcp Re and solid Br₂.", "Our list of phases has no other structure of this formula, so none was compared.", "Its gap is called direct or indirect in the zone of the magnetic cell, which is twice as large as the crystal's primitive cell and folds its bands.", "Without a U, the gap in r²SCAN+rVV10 of a compound with moments on an open d shell can be several times too narrow.", "The magnetic orders were compared without spin–orbit coupling, which is strong on Re, and can change which is lowest.", "r²SCAN+rVV10 can choose the wrong magnetic order, or give one to a crystal that really has none."], "caution": "Some of these results are doubtful; see the notes after them.", "values": {"formation_energy_eV_per_atom": -0.724, "energy_above_hull_meV_per_atom": 0, "cohesive_energy_eV_per_atom": 3.12, "band_gap_eV": 1.47, "gap_is_direct": false, "least_direct_gap_eV": 1.8, "density_g_per_cm3": 6.65, "volume_Å3_per_atom": 29.81, "magnetic_order": "antiferromagnetic", "kind_of_order_is_decided_in_this_method": true, "net_moment_μB_per_formula_unit": 0.0, "formation_energy_with_spin_orbit_eV_per_atom": -0.672, "band_gap_with_spin_orbit_eV": 1.4, "dimensions_of_bonding": 3, "is_polar": false, "nearest_neighbours_Å": {"Re–Br": 2.51, "Tl–Br": 3.62}, "neighbours": {"Tl": "12 Br at 3.62 Å [TlBr₁₂ cuboctahedron]", "Re": "6 Br at 2.51 Å [ReBr₆ octahedron]", "Br": "1 Re at 2.51 Å and 4 Tl at 3.62 Å"}, "lowest_mixture_of_other_formulas": [{"formula": "TlRe3Br10", "space_group": "C2/m", "share_of_atoms": 0.518, "formation_energy_eV_per_atom": -0.518, "structure_is_by_analogy": true}, {"formula": "Tl2Br3", "space_group": "C2/c", "share_of_atoms": 0.37, "formation_energy_eV_per_atom": -0.826, "structure_is_from": "the Materials Project"}, {"formula": "TlBr2", "space_group": "Pnna", "share_of_atoms": 0.111, "formation_energy_eV_per_atom": -0.714, "structure_is_from": "the Materials Project"}], "energy_above_that_mixture_meV_per_atom": -69}, "structure": {"cell": {"a": 10.238}, "sites": [["Tl", "8c", 0.25, 0.25, 0.25], ["Re", "4a", 0, 0, 0], ["Br", "24e", 0.2447, 0, 0]], "relaxed_in": "r²SCAN+rVV10", "before_relaxation": {"source": "a calculated one, made by putting other elements into a structure from the Materials Project or the Crystallography Open Database and relaxing it with the learned potential PET-OMat", "space_group": "Fm-3m", "cell": {"a": 10.596}, "sites": [["Tl", "8c", 0.25, 0.25, 0.25], ["Re", "4a", 0, 0, 0], ["Br", "24e", 0.2387, 0, 0]]}}, "notes_on_the_results": {"notes": ["Through its 12 Br, Tl shares faces with 6 Tl and 4 Re, and corners with 12 Tl. Through its 6 Br, Re shares faces with 8 Tl.", "The relaxed crystal is itself among the listed phases, one from our own calculations.", "In its magnetic order, a distortion strains the crystal by up to 0.3%, which is averaged out in the structure that is given."], "on_the_method": {"known_error": "On compounds with a large volume per atom in our tests, it missed measured formation enthalpies by 0.06 eV per atom and volumes by 1.7% on average. Its competing phases and elements may have used any of our builds. Put on one zero, their energies agreed within 0.13 meV per atom in nine of ten, but about one magnetic run in fifty ended in another state."}}, "run_times": {"relaxation_and_ground_state": ["Our DFT code, r²SCAN+rVV10 single point, 6 runs: from 5 s (9 atoms, 4×4×4 k-mesh, light settings) to 14 s (18 atoms, 32 k-points, spin-polarised, light settings) on 4 vCPUs (AMD EPYC), summing to 55 s.", "Our DFT code, r²SCAN+rVV10 relaxation, 4 runs (spin-polarised): from 5 s (9 atoms, 6×6×6 k-mesh, 2 steps) to 12 s (18 atoms, 108 k-points, 4 steps) on 16 vCPUs (AMD EPYC), summing to 30 s.", "Our DFT code, r²SCAN+rVV10 single point with band energies, 3 runs (18 atoms, spin-polarised): from 10 s (18 k-points, bands at 12 k-points) to 16 s (108 k-points, bands at 30 k-points) on 16 vCPUs (AMD EPYC), summing to 39 s.", "Our DFT code, r²SCAN+rVV10+SOC single point with band energies (18 atoms, 18 k-points, bands at 12 k-points): 17 s on 16 vCPUs (AMD EPYC).", "Together these used 27 vCPU-minutes."]}}